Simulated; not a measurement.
{"material": "amorphous Si₀.₇Zn₀.₃O₁.₇ on monolayer WS₂", "family": "amorphous insulators on monolayer channels", "design": {"channel": "WS2", "host": "Si", "guest": "Zn", "share": 0.3, "nitrogen": 0}, "what": "one cell of amorphous Si₀.₇Zn₀.₃O₁.₇", "formula": "Zn13O75Si31", "method": "Quenched from the melt with the learned potential PET-MAD, which also gave the vibrations, and relaxed with its cell in r²SCAN (our DFT code). The gap with vibrations is from one snapshot, so its difference from the gap at rest is noisy. A gap is at Γ. It passes over one filled level for every 20 anions, and up to as many empty ones that are spread over fewer than ten atoms. The optical permittivity is from r²SCAN in VASP.", "check_against_measurements": {"summary": "This method failed its check, against 20 barriers for holes by photoemission on MoS₂ and WS₂ of one or more layers. A change of insulator was 1.31 eV off (root mean square), where 0.5 was allowed and predicting no change gives 1.28. The values were 1.0 eV off, and the worst, one each of TiO₂ and ZnO, 2.5 eV. Three changes of channel on silica were 0.95 eV off, against 0.57. Six conduction edges by internal photoemission were from 0.4 eV too low to 1.4 eV too high. These figures are from before hydrogen was tethered to the anions in the melt. The channel's gap, which the barrier for electrons subtracts, is unchecked, as are the density, the permittivity and the bonds.", "properties": {}}, "caveats": ["By our own rule, a cell is partly crystallised if its cations' strongest Bragg peak is over half a perfect crystal's. Glassy ones have 0.15 to 0.4 of it, and some lie between.", "The hybrid's gaps of these glasses can miss those of real films by about 2 eV either way. Silica's is 9.9 eV against a measured 8.9 (Afanas'ev and Stesmans, 2000)."], "quench_ps": 14.1, "partly_crystallised": false, "density_g_cm3": 2.824, "optical_permittivity_zz": 2.392, "gap_ev": {"r2scan": 4.087, "hse06": 5.346, "dielectric_dependent_pbe0": 7.849, "dielectric_dependent_pbe0_with_vibrations": 7.519}, "cations": {"Si": {"anions_around": 4.0, "median_bond_angstrom": 1.621}, "Zn": {"anions_around": 3.538, "median_bond_angstrom": 1.945}}, "largest_force_left_ev_angstrom": 0.045, "structure_from_learned_potential": {"lattice_angstrom": [[12.016, 0.0, 0.0], [0.0, 12.016, 0.0], [0.0, 0.0, 12.016]], "sites_fractional": [["O", 0.236, 0.8847, 0.859], ["O", 0.1543, 0.1479, 0.6097], ["O", 0.3378, 0.5842, 0.5652], ["O", 0.7905, 0.401, 0.8708], ["Si", 0.244, 0.6829, 0.566], ["Si", 0.9426, 0.8635, 0.2797], ["Si", 0.0526, 0.3193, 0.9692], ["Si", 0.0076, 0.1904, 0.2975], ["O", 0.4464, 0.3726, 0.4382], ["O", 0.8669, 0.8715, 0.3974], ["O", 0.4319, 0.1134, 0.272], ["Si", 0.6718, 0.1085, 0.9723], ["Zn", 0.674, 0.453, 0.1743], ["O", 0.8655, 0.9308, 0.1945], ["Si", 0.8557, 0.2232, 0.5934], ["Zn", 0.1557, 0.8851, 0.4067], ["Si", 0.8495, 0.7857, 0.5046], ["O", 0.9617, 0.7349, 0.2478], ["O", 0.0984, 0.1822, 0.3973], ["Si", 0.9051, 0.6382, 0.1758], ["O", 0.2592, 0.0343, 0.397], ["Si", 0.1353, 0.1132, 0.0952], ["O", 0.4306, 0.9493, 0.054], ["Si", 0.67, 0.455, 0.902], ["O", 0.4221, 0.745, 0.1467], ["O", 0.9583, 0.3509, 0.0616], ["Si", 0.1081, 0.2403, 0.5211], ["O", 0.8902, 0.1498, 0.3458], ["O", 0.239, 0.4534, 0.246], ["O", 0.9455, 0.5219, 0.634], ["O", 0.0608, 0.9685, 0.5156], ["O", 0.4772, 0.986, 0.5467], ["O", 0.0163, 0.0013, 0.7208], ["Si", 0.0031, 0.5745, 0.5246], ["O", 0.3738, 0.5154, 0.8172], ["O", 0.897, 0.7234, 0.8336], ["O", 0.7286, 0.729, 0.5095], ["O", 0.5885, 0.6161, 0.1411], ["O", 0.6286, 0.4176, 0.0262], ["Si", 0.313, 0.0429, 0.2757], ["Si", 0.6643, 0.705, 0.2116], ["Si", 0.8389, 0.2757, 0.8495], ["O", 0.6892, 0.816, 0.1411], ["Zn", 0.4937, 0.3196, 0.0341], ["O", 0.6605, 0.8102, 0.8738], ["O", 0.4174, 0.8645, 0.7199], ["O", 0.5712, 0.1753, 0.0343], ["O", 0.6108, 0.7332, 0.3308], ["Si", 0.927, 0.7663, 0.9541], ["O", 0.1264, 0.0069, 0.0133], ["Zn", 0.4223, 0.6122, 0.6976], ["Si", 0.7775, 0.9098, 0.0965], ["Zn", 0.9303, 0.0303, 0.4407], ["O", 0.5198, 0.7755, 0.5366], ["O", 0.8095, 0.3716, 0.2232], ["O", 0.2503, 0.7344, 0.6953], ["O", 0.2592, 0.7906, 0.4828], ["O", 0.7653, 0.2726, 0.5118], ["Si", 0.2841, 0.8585, 0.7378], ["Si", 0.3632, 0.4665, 0.2061], ["O", 0.4097, 0.3478, 0.6814], ["Zn", 0.2714, 0.4464, 0.9219], ["O", 0.8587, 0.0798, 0.5897], ["Si", 0.1635, 0.8835, 0.9735], ["O", 0.9394, 0.691, 0.491], ["O", 0.1891, 0.3465, 0.5035], ["O", 0.3937, 0.3309, 0.9116], ["O", 0.0575, 0.9237, 0.2955], ["O", 0.5573, 0.6719, 0.737], ["Zn", 0.4373, 0.2626, 0.3235], ["O", 0.0336, 0.1266, 0.182], ["O", 0.7673, 0.1917, 0.9286], ["O", 0.776, 0.6263, 0.2213], ["Si", 0.5134, 0.8838, 0.6219], ["Si", 0.9361, 0.3938, 0.1848], ["O", 0.2453, 0.1026, 0.1741], ["O", 0.4244, 0.346, 0.1809], ["Si", 0.1142, 0.0204, 0.627], ["O", 0.0068, 0.4921, 0.4223], ["O", 0.6879, 0.5893, 0.8951], ["O", 0.3836, 0.5369, 0.0864], ["O", 0.055, 0.8076, 0.9591], ["O", 0.626, 0.414, 0.3237], ["Si", 0.68, 0.9256, 0.8059], ["Si", 0.4407, 0.3956, 0.7993], ["O", 0.9714, 0.269, 0.8721], ["Zn", 0.3392, 0.9472, 0.4998], ["Si", 0.3598, 0.8615, 0.1232], ["Si", 0.4696, 0.6429, 0.0764], ["Si", 0.6001, 0.6887, 0.8602], ["O", 0.8078, 0.9691, 0.7859], ["O", 0.1225, 0.4252, 0.9322], ["O", 0.9685, 0.5234, 0.1939], ["Zn", 0.4838, 0.0766, 0.119], ["Si", 0.6049, 0.7015, 0.4639], ["O", 0.4977, 0.6785, 0.9512], ["O", 0.3354, 0.9128, 0.2465], ["Si", 0.8882, 0.9777, 0.6802], ["O", 0.5693, 0.5705, 0.4713], ["O", 0.6297, 0.9095, 0.683], ["O", 0.2294, 0.9531, 0.6549], ["O", 0.8211, 0.2432, 0.7213], ["O", 0.5761, 0.4119, 0.8153], ["Si", 0.5224, 0.4746, 0.387], ["Zn", 0.3318, 0.4051, 0.5599], ["O", 0.871, 0.8635, 0.6113], ["O", 0.9815, 0.2644, 0.5641], ["O", 0.1366, 0.223, 0.0174], ["Zn", 0.7691, 0.3248, 0.3706], ["O", 0.0162, 0.3246, 0.2694], ["O", 0.2418, 0.8281, 0.0669], ["Zn", 0.136, 0.4343, 0.3604], ["Zn", 0.9144, 0.6054, 0.7499], ["O", 0.441, 0.5344, 0.2959], ["O", 0.9061, 0.6687, 0.0461], ["O", 0.1275, 0.6222, 0.5512], ["O", 0.6252, 0.0287, 0.8739], ["O", 0.7152, 0.025, 0.0709], ["O", 0.8469, 0.8692, 0.9901]]}, "structure_after_r2scan": {"lattice_angstrom": [[12.103, -0.27, 0.271], [-0.27, 11.768, 0.066], [0.271, 0.066, 12.068]], "sites_fractional": [["O", 0.2389, 0.9001, 0.855], ["O", 0.1493, 0.1505, 0.6056], ["O", 0.3314, 0.5852, 0.5771], ["O", 0.8005, 0.4241, 0.8603], ["Si", 0.2343, 0.6776, 0.5767], ["Si", 0.9415, 0.8648, 0.2743], ["Si", 0.0584, 0.3226, 0.9709], ["Si", 0.0109, 0.1912, 0.3009], ["O", 0.444, 0.362, 0.4431], ["O", 0.8649, 0.8684, 0.3945], ["O", 0.4289, 0.1045, 0.2691], ["Si", 0.6815, 0.1182, 0.9756], ["Zn", 0.6824, 0.447, 0.1738], ["O", 0.8733, 0.9376, 0.1896], ["Si", 0.8585, 0.2302, 0.593], ["Zn", 0.1476, 0.8734, 0.4082], ["Si", 0.8515, 0.7824, 0.5053], ["O", 0.9483, 0.7349, 0.2364], ["O", 0.1037, 0.1888, 0.3945], ["Si", 0.8999, 0.6327, 0.1654], ["O", 0.2543, 0.0277, 0.395], ["Si", 0.1368, 0.1117, 0.096], ["O", 0.4333, 0.9436, 0.0506], ["Si", 0.6741, 0.4629, 0.8993], ["O", 0.4109, 0.7391, 0.1512], ["O", 0.9588, 0.3394, 0.0642], ["Si", 0.1096, 0.2452, 0.5184], ["O", 0.8941, 0.1449, 0.3531], ["O", 0.2408, 0.4416, 0.2506], ["O", 0.9169, 0.518, 0.6292], ["O", 0.0572, 0.9634, 0.5153], ["O", 0.4756, 0.9894, 0.5333], ["O", 0.0114, 0.9965, 0.7191], ["Si", 0.9954, 0.5741, 0.5307], ["O", 0.3856, 0.516, 0.8268], ["O", 0.9013, 0.7179, 0.8242], ["O", 0.7359, 0.7096, 0.5066], ["O", 0.5825, 0.6197, 0.1403], ["O", 0.6382, 0.4216, 0.0256], ["Si", 0.304, 0.04, 0.2701], ["Si", 0.6661, 0.7013, 0.2085], ["Si", 0.8492, 0.2939, 0.8455], ["O", 0.6993, 0.8158, 0.1395], ["Zn", 0.5004, 0.3168, 0.0371], ["O", 0.6527, 0.8233, 0.8723], ["O", 0.4101, 0.8651, 0.7077], ["O", 0.585, 0.1786, 0.0492], ["O", 0.6203, 0.7292, 0.3316], ["Si", 0.9301, 0.7601, 0.9434], ["O", 0.129, 0.9969, 0.0244], ["Zn", 0.4208, 0.6152, 0.6995], ["Si", 0.7908, 0.9125, 0.0909], ["Zn", 0.9297, 0.0252, 0.4459], ["O", 0.5346, 0.7815, 0.5355], ["O", 0.8077, 0.3599, 0.2253], ["O", 0.2347, 0.7364, 0.7015], ["O", 0.2507, 0.7839, 0.4859], ["O", 0.7674, 0.2754, 0.5162], ["Si", 0.2778, 0.8637, 0.7331], ["Si", 0.3659, 0.4568, 0.2116], ["O", 0.4149, 0.3506, 0.6875], ["Zn", 0.2875, 0.4518, 0.946], ["O", 0.8618, 0.0852, 0.5928], ["Si", 0.1659, 0.8788, 0.9702], ["O", 0.953, 0.702, 0.4979], ["O", 0.1929, 0.3554, 0.5053], ["O", 0.4003, 0.3275, 0.9208], ["O", 0.0609, 0.9165, 0.2935], ["O", 0.555, 0.6802, 0.7366], ["Zn", 0.4377, 0.2528, 0.3279], ["O", 0.0373, 0.1263, 0.1867], ["O", 0.7747, 0.2117, 0.931], ["O", 0.7687, 0.6124, 0.21], ["Si", 0.513, 0.8929, 0.6147], ["Si", 0.9354, 0.387, 0.1854], ["O", 0.2462, 0.1095, 0.1713], ["O", 0.4285, 0.3382, 0.1859], ["Si", 0.1109, 0.0181, 0.6233], ["O", 0.0043, 0.5002, 0.4217], ["O", 0.6858, 0.6006, 0.8873], ["O", 0.3856, 0.5272, 0.0889], ["O", 0.0595, 0.7984, 0.9492], ["O", 0.6257, 0.4133, 0.3253], ["Si", 0.6704, 0.9422, 0.8045], ["Si", 0.4468, 0.3948, 0.8058], ["O", 0.9804, 0.2935, 0.8653], ["Zn", 0.3376, 0.9423, 0.4929], ["Si", 0.3524, 0.8543, 0.1175], ["Si", 0.4678, 0.643, 0.0795], ["Si", 0.5958, 0.6966, 0.8579], ["O", 0.8015, 0.978, 0.7867], ["O", 0.1372, 0.4326, 0.9515], ["O", 0.9651, 0.5214, 0.188], ["Zn", 0.4886, 0.0688, 0.1204], ["Si", 0.6107, 0.6975, 0.4648], ["O", 0.4958, 0.6812, 0.9541], ["O", 0.3138, 0.9078, 0.2357], ["Si", 0.884, 0.9792, 0.6804], ["O", 0.561, 0.5666, 0.4751], ["O", 0.619, 0.9324, 0.684], ["O", 0.2255, 0.9557, 0.6482], ["O", 0.8285, 0.2545, 0.7218], ["O", 0.5832, 0.4096, 0.8182], ["Si", 0.5198, 0.469, 0.3892], ["Zn", 0.3314, 0.4011, 0.5707], ["O", 0.8557, 0.8661, 0.6099], ["O", 0.9845, 0.2737, 0.5588], ["O", 0.1323, 0.2162, 0.008], ["Zn", 0.762, 0.3277, 0.3761], ["O", 0.0152, 0.3277, 0.2708], ["O", 0.2437, 0.8136, 0.0525], ["Zn", 0.1329, 0.4415, 0.3638], ["Zn", 0.8836, 0.581, 0.7608], ["O", 0.4415, 0.5275, 0.2996], ["O", 0.9022, 0.6582, 0.0352], ["O", 0.1199, 0.6066, 0.5702], ["O", 0.6246, 0.0473, 0.8767], ["O", 0.7314, 0.0272, 0.0604], ["O", 0.8589, 0.8669, 0.9851]]}, "run_times": ["r²SCAN and HSE06 on the channel in our DFT code, 2 runs (3 to 12 atoms): 22 to 28 s each on 16 vCPUs (AMD EPYC, Intel Xeon).", "melt, quench and vibrations of the glass with PET-MAD, 6 runs (119 atoms): 2,493 to 3,565 s each on 4 vCPUs (AMD EPYC).", "r²SCAN relaxation of the glass in our DFT code, 6 runs (119 atoms): 314 to 859 s each on 16 vCPUs (AMD EPYC).", "levels of the glass in our DFT code, once with HSE06 and twice with dielectric-dependent PBE0, 6 runs (119 atoms): 268 to 503 s each on 16 vCPUs (AMD EPYC, Intel Xeon).", "melt and quench of the film with PET-MAD, 16 runs (147 atoms): 1,758 to 3,210 s each on 4 vCPUs (AMD EPYC).", "relaxation of the sheet on the film with PET-MAD and D3, 16 runs (183 atoms): 460 to 771 s each on 4 vCPUs (AMD EPYC).", "r²SCAN+rVV10 relaxation of the stack in our DFT code, 16 runs (183 atoms): 66 to 204 s each on 16 vCPUs (AMD EPYC, Intel Xeon)."]}